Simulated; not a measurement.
{"formula": "Y3Sc2Cu3", "space_group": "Immm", "property": "plasma frequency and Fermi velocity", "method": {"name": "r²SCAN", "program": "The DFT code and BoltzTraP2 26.3.1", "known_error": "In our tests on 28 metals, its plasma frequencies missed the measured ones by 13% in the median and were mostly too high, most of all in the magnets Fe and FeSn, at 1.7 and 2.6 times the measured."}, "notes": ["BoltzTraP2 interpolated the bands from 591 irreducible k-points. The sums over the Fermi surface are at 300 K, without spin–orbit coupling. The plasma frequency is Drude's, unscreened. All electrons are taken to have one mean free path λ, which isn't calculated. Correlations that make electrons heavier are left out."], "values": {"plasma_frequency_eV": 3.39, "rms_fermi_velocity_1e5_m_per_s": 3.35, "resistivity_times_mean_free_path_1e-16_ohm_m2": 15.4, "lowest_plasma_frequency_eV": 2.64, "highest_plasma_frequency_eV": 3.89, "resistivity_times_mean_free_path_along_best_axis_1e-16_ohm_m2": 13.1, "resistivity_times_mean_free_path_along_worst_axis_1e-16_ohm_m2": 22.8}, "structure": {"cell": {"a": 3.443, "b": 4.966, "c": 20.371}, "sites": [["Y", "2a", 0, 0, 0], ["Y", "4j", 0.5, 0, 0.3807], ["Sc", "4i", 0, 0, 0.228], ["Cu", "2c", 0.5, 0.5, 0], ["Cu", "4j", 0.5, 0, 0.1223]], "relaxed_in": "r²SCAN", "starting_structure": "a calculated one from the Alexandria database"}, "ground_state": {"method": "r²SCAN", "program": "dft", "energy_above_hull_meV_per_atom": 45, "magnetic_order": "none"}, "notes_on_the_results": {"notes": ["The plasma frequency is 3.89 eV along a, 3.51 along b and 2.64 along c, with a root mean square of 3.39. On their own k-mesh, these sums have 0.85 states per eV and atom at the Fermi level.", "The resistivity times λ is 13.1 × 10⁻¹⁶ Ω m² along b, 13.5 along a and 22.8 along c, with a harmonic mean of 15.4."]}, "run_times": {"this_property": ["r²SCAN single point with band energies (8 atoms, 336 k-points, bands at 93 k-points): 31 s on 4 vCPUs (AMD EPYC).", "r²SCAN single point with band energies, 4 runs (8 atoms, 336 k-points): from 9 s (bands at 229 k-points) to 17 s (bands at 591 k-points) on 16 vCPUs (AMD EPYC), summing to 53 s.", "BoltzTraP2, band interpolation and Boltzmann transport, 3 runs (8 atoms, 8 bands): from 3 s (93 irreducible k-points) to 5 s (591 irreducible k-points) on 4 vCPUs (AMD EPYC), summing to 13 s.", "Together these used 17 vCPU-minutes."]}}